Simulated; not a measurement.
{"formula": "AgF", "space_group": "Fm-3m", "property": "the optical frequencies, with the atoms that move in each", "method": {"name": "lattice dynamics at Γ, starting from the crystal as relaxed in optB88-vdW", "program": "VASP 6.6.1", "run_in": "optB88-vdW", "as_run": ["VASP calculated the vibrations at Γ from displacements in optB88-vdW, for the relaxed crystal."], "in_general": "The harmonic frequencies at the zone centre of the primitive cell are calculated in the ground state's own method and magnetic order, for a metal or an insulator. They leave out the longitudinal shift, anharmonicity and the rest of the zone, so they can't show that a crystal is stable. Against 15 or more crystals' measurements, r²SCAN's and HSE06's highest frequency was typically 2 or 3% off, more if soft. Our DFT code gives the force constants, or VASP the forces on displaced atoms, from which our own scripts take them. The scripts impose the crystal's symmetry and the acoustic sum rule, and find the modes."}, "notes": ["VASP calculated the vibrations at Γ from displacements in optB88-vdW, for the relaxed crystal."], "values": {"lowest_optical_vibration_at_Γ_in_cm⁻¹": 182, "highest_vibration_at_Γ_without_the_longitudinal_shift_in_cm⁻¹": 182}, "structure": {"cell": {"a": 4.967}, "sites": [["Ag", "4a", 0, 0, 0], ["F", "4b", 0.5, 0.5, 0.5]], "relaxed_in": "optB88-vdW", "starting_structure": "a measured one from the Crystallography Open Database"}, "notes_on_the_results": {"notes": ["Optical vibrations at Γ in cm⁻¹: 182 (×3). Its kinetic energy is 85% F and 15% Ag.", "Each element's frequency in cm⁻¹, if one of its atoms moved in every primitive cell, all in step, with the other atoms held, as a root mean square over sites and directions: Ag 70 and F 168. That leaves out the forces between an atom and its own copies, the nearest 3.5 Å away, so an atom that moved alone could be far faster. The root mean square of all the frequencies at Γ, with the three acoustic ones as zero, is 129 cm⁻¹."]}, "run_times": {"this_calculation": ["VASP, optB88-vdW forces in one displaced cell for Γ phonons, 2 runs (2 atoms, 19×19×19 k-mesh): 48 to 76 s each on 16 vCPUs (AMD EPYC)."]}}